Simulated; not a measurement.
{"formula": "Nb", "space_group": "Fddd", "property": "orbital make-up of the electronic states", "method": {"name": "r²SCAN, with Löwdin's projections of the states", "program": "our DFT code", "known_error": "In our tests on 61 crystals, our DFT code and VASP agreed within 0.05 eV on a centre and 1 point on a share nine times in ten, but another choice of orbitals often changes a share by 10 to 60% of itself, and typically moves a centre by 0.1 eV, or by 0.3 for an early metal's d and 0.7 for a metal's p."}, "notes": ["Our DFT code projects the states on free atoms' orbitals, made orthogonal by Löwdin's method, and our own script averages over energy, so counts and shares are approximate.", "A shell's centre is the mean energy of the middle 80% of its filled states, over all its element's atoms, and its marks are the means around their 10% and 90% points. Its count includes its share of the bonds, so a formally empty shell has one too.", "Energies are from the Fermi level, and states are counted down to −17 eV. A shell may have gaps between its marks, so its centre is a mean and needn't be a level. Weight in a distant band can pull a mark far out, and the centre too.", "Densities of states are of both spins, and are converged to about 5%, except beside narrow peaks and in dips. Those at the Fermi level are averaged over about 0.1 eV, so beside a steep edge they take in its tail.", "The rest of the states lies in shells that aren't named, such as most elements' outer s, or in no orbital, as between the atoms. Most metals' empty p shells aren't projected on, so their neighbours' counts and shares take in part of that weight."], "caution": "The crystal's structure or ground state is in some doubt; see the notes after the results.", "structure": {"origin_choice": 2, "cell": {"a": 2.743, "b": 5.41, "c": 9.892}, "sites": [["Nb", "8a", 0.125, 0.125, 0.125]], "relaxed_in": "r²SCAN", "starting_structure": "a calculated one from the Alexandria database"}, "values": {"filled_shells": {"Nb 4d": {"electrons_per_atom": 4.2, "centre_eV": -1.83, "lower_mark_eV": -3.4, "upper_mark_eV": -0.4}}, "states_at_the_fermi_level_per_eV_per_atom": 1.08, "mean_states_per_eV_per_atom_in_ranges_from_the_fermi_level": {"−1.5 to 0 eV": 1.3, "−0.3 to 0 eV": 1.16, "0 to 0.3 eV": 0.97, "0 to 1.5 eV": 0.81}, "shares_at_the_fermi_level_percent": {"Nb 4d": 87, "the rest": 13}, "states_at_the_fermi_level_per_eV_per_atom_of_its_element": {"Nb 4d": 0.94}}, "ground_state": {"method": "r²SCAN", "program": "our DFT code", "energy_above_hull_meV_per_atom": 142, "magnetic_order": "none"}, "notes_on_the_results": {"notes": ["Within 1.5 eV of the Fermi level the density of states, per eV and atom and averaged over about 0.1 eV, is highest (1.69) at −0.65 eV. Within 1.5 eV of the Fermi level it is lowest (0.61) at +1.35 eV.", "The remaining notes are on the crystal's structure and ground state.", "Another structure of this formula, a measured one (COD 9008546) in space group Im-3m, lies 142 meV per atom below the crystal."]}, "run_times": {"this_property": ["Our DFT code, r²SCAN single point with density of states (2 atoms, 15×15×15 k-mesh, 27×27×27 k-mesh for the density of states): 30 s on 4 vCPUs (AMD EPYC)."]}}